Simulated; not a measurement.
{"formula": "Na2Li2SeS", "space_group": "P4mm", "property": "spin–orbit splittings at the band edges", "method": {"name": "r²SCAN with spin–orbit coupling", "program": "dft", "known_error": "In our tests on 11 semiconductors with no atom heavier than tellurium, r²SCAN's split-off energies were typically 5% under the measured ones (in Carrier and Wei, arXiv:cond-mat/0403409), while its gaps are usually too narrow, and its spin splittings have had only one test against measurement (Sakano et al., arXiv:1205.3005)."}, "notes": ["The bands, and so the gap, were made self-consistent with spin–orbit coupling, with no atom moved.", "The remaining notes are on the crystal's structure and ground state.", "The gap in r²SCAN is typically 20 to 30% too narrow, by our tests."], "caution": "Some of these results are doubtful; see the notes after them.", "values": {"r²SCAN_gap_without_the_coupling_eV": 3.44, "r²SCAN_gap_with_the_coupling_eV": 3.35, "valence_top_at": "Γ", "conduction_bottom_at": "Γ", "valence_spin_splitting_meV": 0, "valence_spin_splitting_coefficient_α_eV_Å": "under 0.05", "conduction_spin_splitting_meV": 0, "conduction_spin_splitting_coefficient_α_eV_Å": "under 0.05"}, "structure": {"cell": {"a": 4.103, "c": 6.654}, "sites": [["Na", "1a", 0, 0, 0], ["Na", "1b", 0.5, 0.5, 0.2984], ["Li", "2c", 0.5, 0, 0.6632], ["Se", "1a", 0, 0, 0.4345], ["S", "1b", 0.5, 0.5, 0.872]], "relaxed_in": "r²SCAN", "starting_structure": "a calculated one from the Open Quantum Materials Database"}, "ground_state": {"method": "r²SCAN", "program": "dft", "energy_above_hull_meV_per_atom": 13, "magnetic_order": "none"}, "notes_on_the_results": {"notes": ["Without the coupling, the valence edge at Γ has three levels within 346 meV. With it, the second pair of levels there lies 142 meV lower than the first, and the third 480 meV lower. The closest fit to one threefold level has a split-off energy of 256 meV. That doesn't count as a value, since levels so far apart may be unrelated, and fit by chance.", "Without the coupling, the conduction edge isn't a threefold level that lies clear of the other bands, so it gets no split-off energy.", "Spins at the valence edge: the band's two branches lie within 1 meV of each other. Near Γ they have no splitting that is linear in k, or one with a coefficient under 0.05 eV Å.", "Spins at the conduction edge: the band's two branches lie within 1 meV of each other. Near Γ they have no splitting that is linear in k, or one with a coefficient under 0.05 eV Å. The fit gives about 0.012, which is too small to be resolved here."]}, "run_times": {"this_property": ["r²SCAN+SOC single point with band energies (6 atoms, 96 k-points, with a search for the band edges over many further k-points): 9 s on 16 vCPUs (Intel Xeon)."]}}